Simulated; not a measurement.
{"formula": "Sc7CBr12", "space_group": "R3", "property": "vacancy", "of": {"defect": "Br vacancy", "site": ["Br", "9b", 0.1892, 0.0542, 0.1426], "charge": 0}, "method": {"name": "r²SCAN+rVV10 supercell, relaxed in a fixed cell", "program": "dft", "known_error": "In 25 pure metals the vacancy's energy was 0.3 eV from the measured one on average and up to 1.1 eV off, and five vacancies other than O's in compounds with a gap were 0.2 to 1.1 eV too low; no alloy or metallic compound was checked, and of magnetic compounds only two oxides, whose O vacancies were 0.3 and 0.9 eV too high."}, "notes": ["It is in an antiferromagnetic supercell of 160 atoms that repeats every 16.4 Å.", "In the compound the chemical potential of Br is at most its element's, and wherever it is lower, the vacancy costs less by as much.", "Only the neutral defect was calculated, though in a crystal with a gap a charged one may cost less.", "An element's sites are numbered in the order in which the structure lists them.", "The remaining notes are on the crystal's structure and ground state.", "r²SCAN+rVV10 can choose the wrong magnetic order, or give one to a crystal that really has none."], "caution": "The crystal's structure or ground state is in some doubt; see the notes after the results.", "values": {"formation_energy_with_its_atom_put_in_its_element_eV": 3.86, "the_same_with_no_atom_moved_eV": 3.92, "element_as": "solid Br₂ (space group Cmce)", "change_of_net_moment_muB": 3.0}, "structure": {"cell": {"a": 13.612, "c": 9.176}, "sites": [["Sc", "3a", 0, 0, 0], ["Sc", "9b", 0.0425, 0.8914, 0.3304], ["Sc", "9b", 0.1562, 0.0442, 0.6136], ["C", "3a", 0, 0, 0.4794], ["Br", "9b", 0.0239, 0.4384, 0.1393], ["Br", "9b", 0.0506, 0.8741, 0.8114], ["Br", "9b", 0.102, 0.7444, 0.1444], ["Br", "9b", 0.1892, 0.0542, 0.1426]], "relaxed_in": "r²SCAN+rVV10", "starting_structure": "a calculated one from the Materials Project"}, "ground_state": {"method": "r²SCAN+rVV10", "program": "dft", "energy_above_hull_meV_per_atom": 0, "magnetic_order": "antiferromagnetic", "kind_of_order_is_decided_in_this_method": false}, "notes_on_the_results": {"notes": ["Of the sites that DFT relaxed, the cheapest is Br4.", "Relaxing moves the nearest atoms: 3 Sc by 0.06 Å inwards on average.", "The crystal's gap in r²SCAN+rVV10 is 0.10 eV, and the vacancy leaves no level deep in it, and no free electrons or holes. Its filled levels lie in the valence band or near it, so any electrons that it frees lie that low, which doesn't rule out a deep donor.", "A learned potential (PET-OMat) gave DFT its first guesses, and found no other low minimum by pushing the atoms around this vacancy. Also relaxed: another Br4, at the same energy (its largest move is Sc's 0.11 Å); a third Br4, 0.01 eV higher (its largest move is Sc's 0.11 Å); a fourth Br4, 0.01 eV higher (its largest move is Sc's 0.11 Å); a further Br4, 0.01 eV higher; a further Br4, 0.02 eV higher; Br2 from its first guess, 0.08 eV higher; another Br2 from its first guess, 0.08 eV higher; a third Br2 from its first guess, 0.09 eV higher; a fourth Br2 from its first guess, 0.09 eV higher; a further Br2 from its first guess, 0.10 eV higher; a further Br2 from its first guess, 0.10 eV higher; Br1, 0.11 eV higher; and 17 more.", "The remaining notes are on the crystal's structure and ground state.", "The magnetic order is undecided, since the lowest states are too close to rank with confidence.", "In its magnetic order, a distortion shifts atoms by up to 0.02 Å, which is averaged out in the structure that is given.", "In r²SCAN+rVV10, a gap as narrow as this crystal's is often half the real one, or less."]}, "run_times": {"this_property": ["Choice of a supercell: 2 s on 16 vCPUs (AMD EPYC).", "The learned potential PET-OMat, relaxations of a supercell with a vacancy (159 atoms, 24 defect positions): 3.0 min on 16 vCPUs (Intel Xeon).", "r²SCAN+rVV10 relaxation in a fixed cell, 42 runs (4 k-points, spin-polarised): from 3.4 min (160 atoms, 5 steps) to 19 min (159 atoms, 16 steps) on 16 vCPUs (AMD EPYC), summing to 4.8 h.", "r²SCAN+rVV10 single point, 86 runs (spin-polarised): from 46 s (80 atoms, 8 k-points) to 4.6 min (159 atoms, 4 k-points) on 16 vCPUs (AMD EPYC), summing to 4.4 h.", "r²SCAN+rVV10 single point, 19 runs (159 atoms, 18 k-points, spin-polarised): 4.5 to 12 min each on 32 vCPUs, summing to 2.1 h.", "Together these used 215 vCPU-hours.", "Its runs, timed or not, include those on the perfect crystal, but not any shared ones behind its element's energy."]}}